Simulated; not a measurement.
{"material": "amorphous SiO₂/largely crystalline HfO₂ with an oxide layer of 75% Sm and 25% Zr", "family": "dipole layers between amorphous silica and largely crystalline hafnia", "design": {"dopant": "Zr", "codopant": "Sm", "share": 75}, "added_cations_1e14_per_cm2": {"Sm": 5.44, "Zr": 1.81}, "method": "Learned potentials made this structure. NEP89 quenched the two films, and PET-MAD relaxed them, and then, with every mass set to 25 u, melted the middle of the stack at 5000 K, held it at 3200 K for 4.5 ps, cooled it to 1400 K in 9 ps and then to 100 K, and relaxed it. r²SCAN in our DFT code at 500 eV (PAW, Γ point, dipole correction) then relaxed it for up to 12 steps, towards 0.12 eV/Å. Atoms tagged 0 stayed where the potentials put them, and those tagged 2 moved as one body. The undoped stacks' and crystalline oxides' values were calculated beforehand in our DFT code, with the same PAW files. A threshold shift is the vacuum step of a blank, which is the same stack with a layer of HfO₂, less this stack's. The learned potential is poor for open 4f shells, so it melted Y in place of Sm, and only the DFT relaxation tells the two apart. There Sm is trivalent, with its 4f electrons held in the core, so their levels are left out of the gap.", "check_against_measurements": "This method missed its check: for six elements, differences between mean shifts were 0.32 V off, where 0.25 was allowed and predicting no change gives 0.44. That supports a large change's direction, and not its size. The other quantities are unchecked. No measured shift was compared for Sm. No measured shift was compared for Zr.", "limits": "There is no silicon channel, gate metal or fixed charge, and the layer was put at the interface by hand. The potentials have no explicit long-range electrostatics. PET-MAD's energies favour large dipoles more than r²SCAN's do, so it probably exaggerates differences between layers. The slab's free faces can set its gap. The melt's height is fixed by an assumed volume for each oxide, which the added thickness mostly repeats.", "note": "This is one small glass. Its step scatters from glass to glass by 0.6 to 1.2 V, depending on the layer, so only the mean of many is a prediction. A state's shares are as our DFT code divides it among the atoms, and another division would give other shares.", "caution": "Some of these results are doubtful; see the notes after them.", "zero_of_the_shifts": "The blank only adds HfO₂ to HfO₂, which should shift nothing, yet its vacuum step lies 0.26 ± 0.05 V from that of the stack with no layer, for an unknown cause. So the zero of these shifts is unsure by about that much, and those from the blank were mostly more negative than the measured ones.", "threshold_shift_of_all_cells_V": {"mean": -0.406, "standard_error": 0.067, "cells": 128, "mean_from_the_stack_with_no_layer": -0.142}, "r2SCAN": {"vacuum_step_hafnia_less_silica_eV": -0.476, "slab_gap_eV": 4.409, "highest_filled_state_shares": {"Si": 0.01, "O": 0.95, "Hf": 0.03, "Sm": 0.0, "Zr": 0.0}, "lowest_empty_state_shares": {"Si": 0.0, "O": 0.4, "Hf": 0.58, "Sm": 0.01, "Zr": 0.0}, "threshold_shift_V": -1.437, "largest_force_left_eV_per_angstrom": 0.234, "dopants": {"Sm": {"effective_coordination_number": 5.61, "oxygen_bond_angstrom": 2.326, "share_of_its_oxygens_on_Si": 0.83, "share_of_its_oxygens_on_Hf": 0.34}, "Zr": {"effective_coordination_number": 4.26, "oxygen_bond_angstrom": 2.006, "share_of_its_oxygens_on_Si": 0.67, "share_of_its_oxygens_on_Hf": 0.33}}, "Si_O_Si_bridges": 35, "oxygens_on_one_Si": 26, "O_O_bonds": 0}, "structure_from_the_learned_potentials": {"cell_angstrom": [10.5, 10.5, 29.0], "elements": "Si Si O O O O Si Si O Si Si Si O O Si O O O O O Si Si Si O Si Si O O Si Si O Si O O O O O Si Si O O O O O O O O O O O Si O Si O O O Si O O O Si O O O O O O O O Si Si O O O O O O O O Hf Hf O Hf Hf O O Hf O O Hf Hf O O O Hf O O O O O O O Hf O O Hf Hf Hf Hf O O Hf Hf O O O Hf Hf O O O O O O Hf O O Hf Hf O O O O Hf O O Hf O O O Hf O Hf O O O O O O O O Sm Sm Sm O Sm Sm O Zr Zr O O O O Sm", "tags": "010100010111011111010101011000001110111100011011101101011010000110011010122222112222222112211212121211111112222112212221112122121212211111221111111111111111111111111", "positions_angstrom": [[0.085, 1.847, 6.171], [1.097, 8.238, 9.274], [5.733, 1.923, 8.833], [3.069, 3.932, 15.468], [9.48, 2.924, 5.54], [9.494, 8.159, 6.111], [8.336, 3.964, 6.167], [3.442, 8.424, 14.426], [6.788, 7.422, 5.881], [2.36, 3.879, 13.999], [6.855, 1.183, 9.702], [0.868, 0.631, 16.126], [6.843, 3.628, 5.592], [3.955, 10.298, 10.672], [5.316, 9.432, 10.373], [3.283, 4.185, 12.733], [7.62, 8.092, 14.582], [1.761, 0.596, 12.054], [8.656, 5.58, 6.062], [1.0, 0.104, 14.517], [0.212, 9.227, 6.462], [8.828, 4.185, 11.233], [4.4, 2.756, 8.438], [6.941, 5.512, 13.943], [8.275, 7.118, 6.543], [9.62, 7.086, 11.37], [1.732, 9.058, 10.499], [4.267, 8.167, 5.1], [3.259, 9.254, 5.85], [3.869, 7.798, 8.218], [1.657, 8.867, 5.738], [5.261, 3.991, 5.853], [6.558, 1.563, 11.231], [8.906, 9.54, 16.194], [5.316, 5.943, 11.301], [4.216, 2.88, 5.228], [3.729, 9.364, 15.711], [2.058, 1.045, 13.589], [2.636, 9.836, 11.549], [3.103, 9.076, 12.917], [1.594, 2.156, 5.622], [10.28, 0.24, 5.975], [2.362, 7.375, 8.646], [4.919, 8.041, 9.489], [3.959, 3.449, 9.836], [8.092, 7.309, 8.163], [8.335, 1.49, 9.117], [1.114, 4.906, 14.359], [5.902, 3.188, 13.153], [3.715, 9.208, 7.42], [6.722, 3.496, 16.615], [10.047, 7.878, 12.686], [5.203, 6.975, 5.779], [4.772, 7.521, 14.15], [8.313, 3.641, 7.747], [1.379, 2.552, 13.754], [7.187, 3.958, 13.724], [0.012, 2.103, 7.772], [10.456, 7.351, 9.982], [4.516, 6.73, 7.218], [3.172, 1.799, 5.899], [5.078, 5.465, 5.153], [3.427, 1.845, 7.51], [9.73, 5.466, 11.606], [9.716, 3.414, 10.079], [3.462, 0.288, 5.342], [4.916, 3.97, 7.465], [7.35, 4.442, 10.629], [6.468, 10.096, 9.469], [9.313, 2.744, 8.641], [7.473, 9.528, 15.416], [0.502, 9.185, 8.08], [6.23, 9.253, 16.418], [4.416, 4.221, 22.088], [1.94, 2.466, 23.845], [4.749, 5.97, 23.899], [9.998, 2.463, 23.9], [1.94, 5.968, 23.846], [3.866, 6.32, 16.443], [9.902, 5.954, 18.078], [3.306, 9.467, 22.372], [7.188, 9.469, 23.844], [5.894, 7.716, 23.474], [0.642, 4.213, 23.475], [4.416, 0.718, 22.088], [1.888, 7.718, 21.887], [0.641, 7.714, 23.474], [0.111, 7.563, 19.04], [8.34, 7.519, 18.007], [0.644, 0.714, 23.475], [8.557, 9.466, 22.372], [3.56, 4.012, 18.321], [2.833, 6.018, 20.177], [9.668, 0.715, 22.087], [1.958, 5.946, 15.986], [7.139, 7.714, 21.887], [2.969, 2.525, 20.363], [1.94, 9.466, 23.845], [5.926, 9.816, 19.146], [7.19, 5.969, 23.847], [6.131, 4.955, 16.818], [8.309, 9.262, 20.138], [6.876, 4.017, 19.847], [3.635, 1.193, 13.778], [8.491, 2.562, 20.239], [1.85, 8.058, 19.818], [1.864, 4.126, 19.649], [3.305, 5.97, 22.373], [5.891, 0.717, 23.475], [4.748, 9.467, 23.899], [7.186, 2.466, 23.844], [4.562, 9.38, 17.651], [9.59, 9.327, 18.284], [9.999, 5.964, 23.897], [1.888, 4.217, 21.889], [5.591, 7.482, 18.11], [8.555, 2.464, 22.373], [8.556, 5.965, 22.372], [4.746, 2.47, 23.9], [3.627, 0.686, 18.176], [2.052, 7.61, 14.766], [10.366, 4.371, 19.387], [9.666, 4.213, 22.088], [7.636, 3.307, 17.948], [3.306, 2.469, 22.372], [7.138, 0.716, 21.888], [7.657, 3.365, 15.211], [5.891, 4.218, 23.476], [9.652, 2.644, 18.325], [7.136, 4.218, 21.889], [8.245, 5.897, 20.083], [1.889, 0.719, 21.887], [9.667, 7.716, 22.085], [7.077, 7.529, 19.599], [0.718, 9.801, 16.995], [1.094, 2.22, 18.738], [7.141, 0.734, 19.777], [3.138, 7.983, 18.309], [4.417, 7.719, 22.086], [9.998, 9.464, 23.899], [2.221, 0.752, 19.724], [0.015, 6.759, 16.25], [4.106, 6.067, 18.452], [3.178, 9.537, 20.335], [8.004, 7.288, 11.063], [10.141, 1.707, 16.298], [5.9, 2.321, 19.787], [2.188, 1.526, 16.188], [8.747, 0.715, 18.459], [5.678, 5.646, 19.739], [0.714, 9.876, 19.599], [5.686, 0.8, 13.06], [9.971, 3.404, 14.927], [6.827, 6.325, 9.538], [5.591, 2.355, 16.468], [6.509, 7.342, 12.757], [6.052, 6.899, 15.918], [7.21, 0.246, 14.409], [4.873, 4.089, 11.524], [3.684, 2.495, 17.019], [5.861, 9.222, 11.87], [9.798, 4.212, 16.892], [1.592, 5.543, 17.941], [8.573, 3.575, 12.831], [10.351, 8.374, 14.775]]}, "structure_after_r2SCAN": {"cell_angstrom": [10.5, 10.5, 29.0], "elements": "Si Si O O O O Si Si O Si Si Si O O Si O O O O O Si Si Si O Si Si O O Si Si O Si O O O O O Si Si O O O O O O O O O O O Si O Si O O O Si O O O Si O O O O O O O O Si Si O O O O O O O O Hf Hf O Hf Hf O O Hf O O Hf Hf O O O Hf O O O O O O O Hf O O Hf Hf Hf Hf O O Hf Hf O O O Hf Hf O O O O O O Hf O O Hf Hf O O O O Hf O O Hf O O O Hf O Hf O O O O O O O O Sm Sm Sm O Sm Sm O Zr Zr O O O O Sm", "tags": "010100010111011111010101011000001110111100011011101101011010000110011010122222112222222112211212121211111112222112212221112122121212211111221111111111111111111111111", "positions_angstrom": [[0.085, 1.847, 6.171], [1.09, 8.209, 9.252], [5.733, 1.923, 8.833], [3.081, 3.941, 15.306], [9.48, 2.924, 5.54], [9.494, 8.159, 6.111], [8.336, 3.964, 6.167], [3.634, 8.454, 14.294], [6.788, 7.422, 5.881], [2.35, 3.927, 13.846], [6.868, 1.153, 9.664], [0.911, 0.609, 15.906], [6.843, 3.628, 5.592], [3.96, 10.251, 10.502], [5.347, 9.408, 10.274], [3.258, 4.297, 12.6], [7.914, 7.993, 14.523], [1.801, 0.628, 11.869], [8.656, 5.58, 6.062], [0.978, 0.147, 14.278], [0.212, 9.227, 6.462], [8.809, 4.107, 11.205], [4.4, 2.756, 8.438], [7.076, 5.413, 13.941], [8.275, 7.118, 6.543], [9.597, 6.994, 11.195], [1.692, 8.99, 10.515], [4.267, 8.167, 5.1], [3.259, 9.254, 5.85], [3.869, 7.798, 8.218], [1.657, 8.867, 5.738], [5.261, 3.991, 5.853], [6.595, 1.485, 11.201], [9.015, 9.531, 16.148], [5.36, 5.896, 11.253], [4.216, 2.88, 5.228], [3.91, 9.505, 15.486], [2.031, 1.131, 13.4], [2.672, 9.841, 11.439], [3.234, 9.138, 12.806], [1.594, 2.156, 5.622], [10.28, 0.24, 5.975], [2.362, 7.375, 8.646], [4.936, 7.998, 9.449], [3.92, 3.456, 9.8], [8.092, 7.309, 8.163], [8.34, 1.483, 9.078], [1.178, 5.008, 14.254], [5.868, 3.172, 13.095], [3.715, 9.208, 7.42], [6.804, 3.188, 16.577], [9.97, 7.858, 12.473], [5.203, 6.975, 5.779], [4.963, 7.548, 14.081], [8.313, 3.641, 7.747], [1.34, 2.639, 13.533], [7.189, 3.85, 13.668], [0.012, 2.103, 7.772], [10.498, 7.203, 9.85], [4.516, 6.73, 7.218], [3.172, 1.799, 5.899], [5.078, 5.465, 5.153], [3.427, 1.845, 7.51], [9.68, 5.402, 11.599], [9.749, 3.387, 10.065], [3.462, 0.288, 5.342], [4.916, 3.97, 7.465], [7.334, 4.301, 10.592], [6.476, 10.083, 9.355], [9.313, 2.744, 8.641], [7.631, 9.428, 15.322], [0.502, 9.185, 8.08], [6.348, 9.055, 16.221], [4.667, 4.132, 21.849], [2.19, 2.376, 23.606], [5.0, 5.881, 23.66], [10.249, 2.374, 23.661], [2.191, 5.879, 23.607], [4.193, 6.114, 16.323], [10.071, 5.855, 17.985], [3.557, 9.378, 22.133], [7.439, 9.38, 23.605], [6.144, 7.627, 23.235], [0.893, 4.124, 23.236], [4.667, 0.629, 21.85], [2.139, 7.629, 21.648], [0.892, 7.625, 23.235], [0.28, 7.466, 18.941], [8.489, 7.374, 17.774], [0.895, 0.625, 23.236], [8.808, 9.377, 22.133], [3.779, 3.943, 18.156], [3.047, 5.938, 19.955], [9.919, 0.626, 21.848], [2.198, 5.946, 15.879], [7.39, 7.625, 21.648], [3.183, 2.414, 20.132], [2.19, 9.377, 23.606], [6.098, 10.098, 18.67], [7.441, 5.88, 23.608], [6.497, 4.674, 17.193], [8.426, 9.153, 19.892], [7.057, 3.96, 19.577], [3.593, 1.362, 13.579], [8.704, 2.559, 20.013], [2.072, 7.965, 19.579], [2.081, 4.024, 19.459], [3.556, 5.881, 22.134], [6.142, 0.628, 23.236], [4.999, 9.378, 23.66], [7.437, 2.377, 23.605], [4.695, 9.329, 17.438], [9.798, 9.22, 18.127], [10.25, 5.875, 23.658], [2.139, 4.128, 21.65], [5.752, 7.493, 18.092], [8.806, 2.375, 22.134], [8.807, 5.876, 22.133], [4.997, 2.381, 23.662], [3.704, 0.62, 17.888], [2.284, 7.606, 14.668], [10.604, 4.244, 19.249], [9.917, 4.124, 21.85], [7.667, 2.518, 17.766], [3.557, 2.38, 22.133], [7.389, 0.627, 21.649], [7.644, 3.22, 15.127], [6.142, 4.129, 23.237], [9.849, 2.546, 18.195], [7.387, 4.129, 21.65], [8.517, 5.769, 19.818], [2.14, 0.63, 21.648], [9.918, 7.627, 21.846], [7.318, 7.387, 19.441], [0.866, 9.754, 16.746], [1.354, 2.155, 18.459], [7.365, 0.781, 19.499], [3.253, 7.837, 17.986], [4.668, 7.63, 21.847], [10.249, 9.375, 23.66], [2.434, 0.655, 19.497], [0.205, 6.686, 16.152], [4.372, 5.952, 18.345], [3.454, 9.434, 20.05], [8.012, 7.152, 10.799], [10.21, 1.699, 16.152], [6.075, 2.341, 19.833], [2.214, 1.52, 15.886], [9.184, 0.596, 18.463], [5.898, 5.63, 19.706], [0.968, 9.758, 19.371], [5.68, 0.71, 13.068], [9.989, 3.493, 14.826], [6.716, 6.109, 9.328], [5.523, 2.301, 16.173], [6.725, 7.334, 12.659], [6.387, 6.705, 15.902], [7.364, 0.122, 14.306], [4.863, 4.07, 11.483], [3.666, 2.435, 16.827], [5.899, 9.195, 11.757], [9.568, 4.169, 16.891], [1.724, 5.376, 17.743], [8.558, 3.457, 12.764], [10.458, 8.311, 14.619]]}, "notes_on_the_results": {"known_limit": "Where our DFT code holds a lanthanide's 4f shell in the core, it uses pslibrary's PAW files with an added f projector. That projector was set by agreement with VASP, so a repeat in VASP isn't wholly independent. "}, "run_times": ["melt and quench of 2 cells with the learned potential PET-MAD, 64 runs (165 atoms): 2,221 to 6,675 s each on 4 vCPUs (AMD EPYC, Intel Xeon).", "r²SCAN relaxation in our DFT code, 128 runs (165 atoms): 161 to 1,222 s each on 16 vCPUs (AMD EPYC, Intel Xeon).", "HSE06 single point in our DFT code, 4 runs (165 atoms): 526 to 1,057 s each on 16 vCPUs (AMD EPYC, Intel Xeon)."]}